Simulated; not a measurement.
{"formula": "BaNd2CuO5", "space_group": "P4/mbm", "property": "the electronic and static permittivities, Born charges and optical vibrations at Γ", "method": {"name": "the dielectric response, starting from the crystal as relaxed in r²SCAN+D3", "program": "our DFT code", "run_in": "r²SCAN+D3, with HSE06's ε∞", "as_run": ["Our DFT code calculated the vibrations at Γ and the Born charges in r²SCAN+D3, from the forces and the Berry phases with atoms moved, for the relaxed crystal, in its magnetic order. Perturbation theory here doesn't take that functional with spin, so the electronic permittivity is HSE06's, on the same structure. In our tests HSE06's electronic permittivity was 5% below the measured one in MnO, and 7 to 25% below PBEsol+U's in four oxides."], "by_quantity": ["birefringence: HSE06, on the structure from r²SCAN+D3, of the electrons alone, at long wavelengths; in size", "electronic permittivity: HSE06, on the structure from r²SCAN+D3", "refractive index: HSE06, on the structure from r²SCAN+D3, of the electrons alone, at long wavelengths"], "in_general": "Perturbation theory gives the electronic permittivity and, except in most magnets, the Born charges. Where it can't take the ground state's functional, another stands in. Harmonic vibrations give the ions' part. Against measurements, r²SCAN's electronic permittivity was typically 5% off (HSE06's 2%), at worst 31% high or 66% low, and the top frequency 3%. Across 120 crystals, r²SCAN's static permittivity was typically 4% off below 20, and 21% above. Our DFT code gives the electrons' response and force constants. A repeat uses VASP. Our own scripts take slopes where runs give only forces or Berry phases, impose symmetry and sum rules, find the modes, and apply Gonze and Lee's formulas.", "caveats": ["Our PAW files hold the 4f electrons of Nd in the core, as those of a trivalent ion, so its 4f moments and levels are left out unless a method treats that shell by name."]}, "notes": ["Our DFT code calculated the vibrations at Γ and the Born charges in r²SCAN+D3, from the forces and the Berry phases with atoms moved, for the relaxed crystal, in its magnetic order. Perturbation theory here doesn't take that functional with spin, so the electronic permittivity is HSE06's, on the same structure. In our tests HSE06's electronic permittivity was 5% below the measured one in MnO, and 7 to 25% below PBEsol+U's in four oxides."], "structure": {"cell": {"a": 6.696, "c": 5.805}, "sites": [["Ba", "2a", 0, 0, 0], ["Nd", "4h", 0.172, 0.672, 0.5], ["Cu", "2d", 0, 0.5, 0], ["O", "2b", 0, 0, 0.5], ["O", "8k", 0.3609, 0.8609, 0.241]], "relaxed_in": "r²SCAN+D3", "starting_structure": "a measured one from the Crystallography Open Database"}, "values": {"electronic_permittivity": "4.45 (in HSE06, on the structure from r²SCAN+D3)", "static_permittivity": 19.6, "refractive_index": "2.108 (in HSE06, on the structure from r²SCAN+D3)", "birefringence": "0.023 (in HSE06, on the structure from r²SCAN+D3)", "lowest_optical_vibration_at_Γ_in_cm⁻¹": "89 (in r²SCAN+D3)", "highest_vibration_at_Γ_without_the_longitudinal_shift_in_cm⁻¹": "658 (in r²SCAN+D3)", "highest_vibration_at_Γ_with_the_longitudinal_shift_in_cm⁻¹": 660}, "notes_on_the_results": {"notes": ["Electronic permittivity ε∞, with the ions held: 4.41 in the plane of a and b and 4.51 along c, with a mean of 4.45. Well below the gap and above the vibrations, the mean gives a refractive index of 2.108, and the birefringence is 0.023, with the higher index for a field along c.", "Born charges in e, as means over directions: Ba +2.79, Nd +4.08 (principal values +3.75, +3.83 and +4.65), Cu +1.49 (principal values +0.21, +1.77 and +2.50), O1 −2.68 (principal values −2.98, −2.98 and −2.09), O2 −2.44 (principal values −3.10, −2.13 and −2.09).", "Static permittivity, with the ions free and the cell held: 19.7 in the plane of a and b and 19.4 along c, with a mean of 19.6. Of the 15.2 that the ions add to the mean, 3.07 comes from the vibration at 252 cm⁻¹ (kinetic energy 72% O and 25% Cu), 2.79 from that at 152 cm⁻¹ (67% Cu and 17% O) and 2.43 from that at 108 cm⁻¹ (72% Ba and 12% O). The lowest vibration that adds 0.1 or more is at 96 cm⁻¹ (71% Ba and 26% Nd), and adds 0.64. The polar vibrations' mean frequency, weighted by what each adds and taken over inverse squares, is 166 cm⁻¹.", "Optical vibrations at Γ, without the longitudinal shift, run from 89 to 658 cm⁻¹, and number 51. The lowest one's kinetic energy is 92% Ba, and the highest one's 99% O. With the field that a long polar wave brings, the highest frequency in any direction is 660 cm⁻¹, and that vibration's kinetic energy is 87% O.", "For comparison, the crystal was relaxed again and calculated wholly in PBEsol, with a U of 7 eV on Cu, without dispersion forces. Its volume there is 0.8% smaller. That gives a mean electronic permittivity of 5.39 and a static one of 23.0, with the lowest vibration at 84 cm⁻¹."]}, "run_times": {"this_calculation": ["Our DFT code, r²SCAN+D3 finite-difference Γ-point phonons with their ground state (18 atoms, 54 k-points, spin-polarised): 2.6 min on 16 vCPUs (AMD EPYC).", "Our DFT code, r²SCAN+D3 single point with Berry-phase polarisation (18 atoms, 5×5×5 k-mesh, spin-polarised): 48 s on 4 vCPUs (AMD EPYC).", "Our DFT code, r²SCAN+D3 single point with Berry-phase polarisation, 13 runs (18 atoms, 5×5×5 k-mesh, spin-polarised): 32 s to 2.6 min each on 16 vCPUs, summing to 18 min.", "Our DFT code, HSE06 single point (18 atoms, 3×3×3 k-mesh, spin-polarised): 2.2 min on 16 vCPUs (Intel Xeon).", "Our DFT code, HSE06 DFPT permittivity and Born charges with their ground state (18 atoms, 3×3×3 k-mesh, 6×6×6 k-mesh for the field's response in a reduced basis, 2×2×2 k-mesh for the exact exchange in that response, spin-polarised): 22 min on 32 vCPUs (AMD EPYC).", "Our DFT code, PBEsol+U single point, 5 runs (18 atoms, spin-polarised): from 5 s (24 k-points, light settings) to 22 s (144 k-points) on 4 vCPUs (AMD EPYC), summing to 52 s.", "Our DFT code, PBEsol+U search for the lowest filling of the orbitals, 2 runs (18 atoms, 3×3×3 k-mesh, spin-polarised, light settings): 5 s each on 4 vCPUs (AMD EPYC).", "Our DFT code, PBEsol+U relaxation (18 atoms, 36 k-points, spin-polarised, 7 steps): 52 s on 4 vCPUs (AMD EPYC).", "Our DFT code, PBEsol+U single point with band energies, 3 runs (18 atoms, 144 k-points, spin-polarised): from 9 s (bands at 22 k-points) to 14 s (bands at 40 k-points) on 16 vCPUs (AMD EPYC), summing to 36 s.", "Our DFT code, PBEsol+U DFPT Γ-point phonons, permittivity and Born charges with their ground state (18 atoms, 54 k-points, 360-point k-mesh for the field's response in a reduced basis, spin-polarised): 5.7 min on 16 vCPUs (AMD EPYC).", "Together these used 20 vCPU-hours."]}}